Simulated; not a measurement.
{"formula": "K3SbSe4", "space_group": "R3c", "property": "electric field gradients and quadrupole couplings", "method": {"name": "r²SCAN+rVV10", "program": "dft", "known_error": "In our tests on 74 crystals, 83 quadrupole couplings of various elements lay typically 10% from the measured ones, and within 25% four times in five, though small ones can be far off."}, "notes": ["The gradients are for atoms at rest. Vzz is the tensor's principal value of largest size. A coupling is the size of eQVzz/h, for the isotope's tabulated quadrupole moment Q (Stone, IAEA, INDC(NDS)-0833, 2021). A site's number counts its element's sites in the structure's order.", "Spin–orbit coupling is left out, which can move the gradients at and beside Sb. In our tests it moved some heavy elements' by next to nothing, and Bi's in Bi₂Se₃ by over half.", "The remaining notes are on the crystal's structure and ground state.", "The gap in r²SCAN+rVV10 is typically 20 to 30% too narrow, by our tests."], "values": {"sites": {"K": {"Vzz_1e21_V_per_m2": -1.98, "asymmetry": 0.09, "isotope": "39K", "quadrupole_coupling_size_MHz": 2.89, "highest_NQR_line_MHz": 1.45}, "Sb": {"Vzz_1e21_V_per_m2": -1.71, "asymmetry": 0.0, "Vzz_axis": "along c (towards a neighbouring Se)", "isotope": "121Sb", "quadrupole_coupling_size_MHz": 22.5, "highest_NQR_line_MHz": 6.74}, "Se1": {"Vzz_1e21_V_per_m2": 48.0, "asymmetry": 0.0}, "Se2": {"Vzz_1e21_V_per_m2": 47.1, "asymmetry": 0.04}}}, "structure": {"cell": {"a": 11.426, "c": 13.335}, "sites": [["K", "18b", 0.0058, 0.4723, 0], ["Sb", "6a", 0, 0, 0.0069], ["Se", "6a", 0, 0, 0.3202], ["Se", "18b", 0.0951, 0.5296, 0.735]], "relaxed_in": "r²SCAN+rVV10", "starting_structure": "a measured one from the Crystallography Open Database"}, "ground_state": {"method": "r²SCAN+rVV10", "program": "dft", "energy_above_hull_meV_per_atom": 0, "magnetic_order": "none"}, "notes_on_the_results": {"notes": ["By Löwdin's projections, Sb's p orbital along the axis of Vzz holds 0.88 electrons, and the two across it 0.88 each on average. These counts move charge from anions to cations, so they compare only between sites with like neighbours, and to about 0.03 electron. In our tests an imbalance of under 0.2 electron followed the gradient poorly."]}, "run_times": {"this_property": ["r²SCAN+rVV10 single point with electric field gradients (16 atoms, 108 k-points): 16 s on 16 vCPUs (AMD EPYC).", "r²SCAN+rVV10 single point (16 atoms, 108 k-points): 25 s on 16 vCPUs (AMD EPYC).", "Together these used 11 vCPU-minutes."]}}